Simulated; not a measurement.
{"formula": "Cu(H2PO2)2", "space_group": "P2_1/c", "property": "relaxed structure and formation energy", "method": {"name": "r²SCAN+rVV10", "program": "dft", "known_error": "On layered crystals in our tests, it missed measured formation enthalpies by 0.08 eV per atom and volumes by 1.9% on average. Its competing phases and elements may have used any of our builds. Put on one zero, their energies agreed within 0.13 meV per atom in nine of ten, but about one magnetic run in fifty ended in another state."}, "notes": ["The hull is built from a list of measured and predicted phases of these elements, in the same method. Most of those were relaxed by a learned potential and then loosely by DFT, which in a few left the potential's cell as it was.", "In our tests the cohesive energies of 22 transition metals missed by 0.4 eV per atom on average, and a compound carries its elements' errors in proportion.", "The formation energy leaves out zero-point energy, which matters with so much hydrogen.", "A label such as H1 counts that element's sites, in the structure's order.", "The formation energy is relative to fcc Cu, H₂ molecules, black P (measured enthalpies usually start from red P or else from white P, which lies higher) and O₂ molecules.", "r²SCAN binds monovalent Cu in oxides too weakly against divalent Cu and the metal, by about 0.1 eV for each Cu atom in our test against measurement. So it makes Cu₂O unstable against CuO and Cu, though the real one is stable.", "Without a U, the gap in r²SCAN+rVV10 of a compound with moments on an open d shell can be several times too narrow.", "r²SCAN+rVV10 can choose the wrong magnetic order, or give one to a crystal that really has none."], "caution": "Some of these results are doubtful; see the notes after them.", "structure": {"cell": {"a": 7.049, "b": 5.26, "c": 6.147, "beta": 98.06}, "sites": [["Cu", "2a", 0, 0, 0], ["H", "4e", 0.3037, 0.083, 0.4605], ["H", "4e", 0.4357, 0.5196, 0.2988], ["P", "4e", 0.2655, 0.5442, 0.1506], ["O", "4e", 0.1023, 0.1024, 0.7317], ["O", "4e", 0.238, 0.6736, 0.6033]], "relaxed_in": "r²SCAN+rVV10", "before_relaxation": {"source": "a measured one from the Crystallography Open Database", "space_group": "P2_1/c", "cell": {"a": 7.208, "b": 5.322, "c": 6.212, "beta": 98.71}, "sites": [["Cu", "2a", 0, 0, 0], ["H", "4e", 0.311, 0.071, 0.491], ["H", "4e", 0.412, 0.523, 0.271], ["P", "4e", 0.2639, 0.5454, 0.1568], ["O", "4e", 0.1069, 0.1034, 0.7369], ["O", "4e", 0.2317, 0.6764, 0.6092]]}}, "values": {"formation_energy_eV_per_atom": -1.049, "energy_above_hull_meV_per_atom": 176, "cohesive_energy_eV_per_atom": 3.95, "band_gap_eV": 1.83, "gap_is_direct": false, "least_direct_gap_eV": 1.87, "density_g_per_cm3": 2.85, "volume_Å3_per_atom": 10.26, "magnetic_order": "ferromagnetic", "kind_of_order_is_decided_in_this_method": false, "net_moment_μB_per_formula_unit": 1.0, "dimensions_of_bonding": 2, "is_polar": false, "nearest_neighbours_Å": {"H–P": 1.41, "P–O": 1.52, "Cu–O": 1.94}, "neighbours": {"Cu": "6 O (2 at 1.94, 2 at 1.97 and 2 at 2.58 Å)", "H1": "1 P at 1.41 Å", "H2": "1 P at 1.41 Å", "P": "2 H at 1.41 Å and 2 O at 1.52 and 1.53 Å (O–P–O 118°)", "O1": "1 P at 1.53 Å and 2 Cu at 1.97 and 2.58 Å", "O2": "1 P at 1.52 Å and 1 Cu at 1.94 Å (P–O–Cu 127°)"}, "lowest_mixture_of_other_formulas": [{"formula": "(H3PO4)2·H2O", "space_group": "P2_1/c", "share_of_atoms": 0.768, "formation_energy_eV_per_atom": -1.559, "structure_is_from": "the Materials Project"}, {"formula": "CuP2", "space_group": "P2_1/c", "share_of_atoms": 0.111, "formation_energy_eV_per_atom": -0.168, "structure_is_from": "the Materials Project"}, {"formula": "Cu2P", "space_group": "Fm-3m", "share_of_atoms": 0.081, "formation_energy_eV_per_atom": -0.118, "structure_is_from": "Alexandria"}, {"formula": "H2", "space_group": "I4/mmm", "share_of_atoms": 0.04, "formation_energy_eV_per_atom": -0.004, "structure_is_from": "the Materials Project"}], "energy_above_that_mixture_meV_per_atom": 176}, "measured": ["Measured at 100 K: a = 7.208 Å, b = 5.322 Å, c = 6.212 Å and β = 98.71° (Naumov et al., Acta Crystallographica C, 2002; COD 2012672). The relaxed volume is 4.2% smaller. In the measured cell, the relaxed fractional coordinates put every atom but H within 0.07 Å of its measured place, and every H within 0.23 Å. A measured place of H is often rough, above all where it was found with X-rays, which hardly see H and put it too near the atom that it is bonded to.", "Measured: volume 10.84 Å³/atom (270 K, diffraction).", "Measured: volume 10.71 Å³/atom (100 K, diffraction)."], "notes_on_the_results": {"notes": ["DFT reaches this structure both by itself and after a learned potential has taken the relaxation's first steps. No distortion of lower symmetry was looked for, except any that an order of spins or orbitals brings, so the crystal may be unstable against one.", "Another state ties with parallel spins, which are shown by convention.", "Through its 6 O, Cu shares corners with 4 Cu (Cu–O–Cu 125°) and 6 P. Through its 2 H and 2 O, P shares corners with 3 Cu.", "The strongest bonds, judged by their lengths, form layers, and the shortest contact between those is H–O at 2.51 Å. Between atoms other than H it is P–O at 3.79 Å.", "Another structure of this formula, a measured one (COD 2012673) in space group Pbca, is level with the crystal, and has nearly the same volume.", "The magnetic order is undecided, since the lowest states are too close to rank with confidence.", "The band gap is indirect, from a point near k = (0, 0.31, 0) to a point near k = (0.39, 0.13, 0.24). Both edges of the gap belong to the minority spin. The least direct gap within one spin lies at a point near k = (0.36, 0.29, 0.1). Here k is in the reciprocal axes of the conventional cell."]}, "run_times": {"relaxation_and_ground_state": ["The learned potential PET-MAD, first guess at the structure, which DFT may not use (22 atoms): 15 s on 4 vCPUs (AMD EPYC).", "r²SCAN+rVV10 single point, 15 runs (spin-polarised): from 6 s (22 atoms, 48 k-points) to 14 s (44 atoms, 24 k-points, light settings) on 16 vCPUs (AMD EPYC), summing to 2.3 min.", "r²SCAN+rVV10 single point (22 atoms, 48 k-points, light settings): 9 s on 4 vCPUs (AMD EPYC).", "r²SCAN+rVV10 relaxation, 5 runs (spin-polarised): from 14 s (22 atoms, 36 k-points, 8 steps) to 29 s (44 atoms, 100 k-points, 2 steps) on 16 vCPUs (AMD EPYC), summing to 90 s.", "r²SCAN+rVV10 single point with band energies, 3 runs (22 atoms, 200 k-points, spin-polarised): from 16 s (bands at 44 k-points) to 21 s (bands at 8 k-points) on 16 vCPUs, summing to 57 s.", "Together these used 77 vCPU-minutes."]}}